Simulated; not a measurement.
{"formula": "Cs2IrBr2F4", "space_group": "I4/mmm", "property": "effective masses", "method": {"name": "r²SCAN+rVV10 without spin–orbit coupling or phonons, as the bare bands' conductivity masses, averaged over each edge's carriers at 300 K", "program": "The DFT code and BoltzTraP2 26.3.1"}, "notes": ["A carrier's mass is the harmonic mean over directions.", "The distance to the next band is the least at one k-point, among the states within 0.1 eV of the edge.", "A density-of-states mass is that of one band with both spins which would hold as many carriers.", "Spin–orbit coupling on its heavy atoms can change the masses markedly.", "Spin–orbit coupling splits a degenerate valence top, and can make the holes' density-of-states mass lighter.", "The moments are held in their order, which a real crystal may have lost at 300 K. Another order, even of nearly the same energy, can halve or double a heavy mass.", "Values are capped at 50 mₑ. A heavier mass is only rough, and the interpolation's noise can make it far too light.", "Coordinates of k are in the reciprocal axes of the conventional cell.", "The remaining notes are on the crystal's structure and ground state.", "The ground state's two gaps alone don't show whether spin–orbit coupling has inverted the bands.", "Without a U, the gap in r²SCAN+rVV10 of a compound with moments on an open d shell can be several times too narrow.", "With spin–orbit coupling a gap in r²SCAN+rVV10 is usually too narrow, unless the bands are inverted, so it needn't be nearer the real one than the gap without.", "The magnetic orders were compared without spin–orbit coupling, which is strong on Ir, and can change which is lowest.", "r²SCAN+rVV10 can choose the wrong magnetic order, or give one to a crystal that really has none."], "caution": "Some of these results are doubtful; see the notes after them.", "values": {"electron_mass_mₑ": "over 50", "electron_masses_by_direction_mₑ": {"in the ab plane": "over 50", "along c": 49}, "electron_density_of_states_mass_mₑ": 10, "effective_density_of_conduction_states_at_300_K_per_cm3": 8.3e+20, "conduction_bottom_at": "zone-boundary point k = (0, 0, 1)", "distance_to_the_next_conduction_band_of_its_spin_eV": 1.64, "distance_to_the_conduction_bottom_of_the_other_spin_eV": 1.3, "hole_mass_mₑ": 2.7, "hole_masses_by_direction_mₑ": {"in the ab plane": 4.0, "along c": 1.7}, "hole_density_of_states_mass_mₑ": 2.8, "effective_density_of_valence_states_at_300_K_per_cm3": 1.2e+20, "valence_top_at": "zone-boundary point k = (0, 0, 1)", "distance_to_the_next_valence_band_of_its_spin_eV": 0.0, "distance_to_the_valence_top_of_the_other_spin_eV": 0.19}, "structure": {"cell": {"a": 7.114, "c": 8.395}, "sites": [["Cs", "4d", 0, 0.5, 0.25], ["Ir", "2a", 0, 0, 0], ["Br", "4e", 0, 0, 0.296], ["F", "8h", 0.1926, 0.1926, 0]], "relaxed_in": "r²SCAN+rVV10", "starting_structure": "a calculated one, made by putting other elements into a structure from the Materials Project or the Crystallography Open Database and relaxing it with the learned potential PET-OMat"}, "ground_state": {"method": "r²SCAN+rVV10", "program": "dft", "energy_above_hull_meV_per_atom": 21, "magnetic_order": "ferromagnetic", "kind_of_order_is_decided_in_this_method": false}, "notes_on_the_results": {"notes": ["Electrons, whose edge lies at the zone-boundary point k = (0, 0, 1): 58 mₑ in the ab plane and 48.7 along c, with a harmonic mean of 55. Their density-of-states mass, that of one band with both spins which would hold as many carriers as all their valleys do, is 10.3 mₑ. At the edge's own wavevector, the next band of its spin lies 1.64 eV higher. Among the states within 0.1 eV of the edge, that vertical distance is no smaller. The other spin's edge lies about 1.30 eV higher.", "Two bands of one spin meet at the valence top, to within 5 meV.", "The gap of these bands, 0.53 eV, is well under HSE06's, 1.87, so their edges may be other states than the real ones, or have other shapes.", "The remaining notes are on the crystal's structure and ground state.", "The magnetic order is undecided, since the lowest states are too close to rank with confidence.", "The gap depends on the order: in r²SCAN+rVV10 and on the same k-points, another state, with opposed spins and no net moment, has a gap that is 0.09 eV wider."], "on_the_method": {"known_error": "We have no test on magnets or on bands as narrow as its electrons', whose masses depend strongly on the functional, and whose real carriers often hop as small polarons."}}, "run_times": {"this_property": ["r²SCAN+rVV10 single point with band energies, 5 runs (9 atoms, 6×6×6 k-mesh, spin-polarised): from 9 s (bands at 64 k-points) to 23 s (bands at 320 k-points) on 16 vCPUs, summing to 65 s.", "BoltzTraP2, band interpolation and Boltzmann transport (9 atoms, 5 bands, 241 irreducible k-points): 6 s on 4 vCPUs (AMD EPYC).", "Together these used 18 vCPU-minutes."]}}